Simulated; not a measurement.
{"formula": "Bi3TaO7", "space_group": "P-1", "property": "point defect", "of": {"defect": "Ti on Ta's site", "site": ["Ta", "1a", 0, 0, 0]}, "method": {"name": "r²SCAN supercell at one k-point, searched from several starting structures in PBEsol, corrected for its size, and set against HSE06's band edges", "program": "VASP 6.6.1, with our DFT code for the band edges and the permittivity, and pydefect 0.10.1 for the correction", "known_error": "Twenty-four acceptors' levels were 0.26 eV from measured ones on average, and mostly too deep; formation energies were 0.5 eV off for Schottky and Frenkel pairs, nearly all in halides, and a like calculation of neutral oxygen vacancies was 0.8 eV off."}, "notes": ["Charges from +1 to −2 were calculated, in a supercell of 66 atoms whose images lie 10.0 Å apart. There, at one mean-value k-point, away from Γ, VASP relaxed twelve defect structures with PBEsol, and then, with r²SCAN, the best at each charge that the defect held. A relaxation stops, often at its first step in the second functional, once it is predicted to gain under 4 meV more in the first or 8 meV in the second, and that gain is counted. One that runs out of steps may have up to 50 meV left. The size correction (after Kumagai and Oba) uses a static permittivity of 40 to 120 by axis. Of two sites it is on the one that is lowest at a charge of −1, by 0.07 eV in PBEsol. Its other charges were started only there, and on another site its levels may differ.", "Where Ti has a partly filled d or f shell, its levels are less sure, since r²SCAN misplaces such a shell.", "The remaining notes are on the crystal's structure and ground state.", "With spin–orbit coupling a gap in r²SCAN is usually too narrow, so it needn't be nearer the real one than the gap without."], "caution": "Some of these results are doubtful; see the notes after them.", "values": {"host_band_gap_eV": 3.73, "stable_charges": null, "transition_levels": [{"charges": "0/-1", "above_valence_band_eV": null, "below_conduction_band_eV": null}, {"charges": "-1/-2", "above_valence_band_eV": 3.25, "below_conduction_band_eV": 0.48}], "formation_energy_with_fermi_level_at_valence_band_top_eV": {"0": null, "-1": 1.8, "-2": 5.05}, "formation_energy_with_fermi_level_in_mid_gap_eV": -0.06, "growth_for_these_energies": {"favours_the_defect": "most", "chemical_potentials_from_elements_at_0_K_eV": {"Ti": -7.99, "Ta": -8.62}, "in_equilibrium_with": ["O₂ gas at 1000 K and 1 bar", "solid Bi₁₂TiO₂₀ from the Materials Project", "solid Bi₃TiTaO₉ (structure by analogy)"]}, "unpaired_electrons": {"-1": 0, "-2": 1}}, "structure": {"cell": {"a": 6.668, "b": 6.979, "c": 7.626, "alpha": 73.2, "beta": 88.99, "gamma": 75.71}, "sites": [["Bi", "2i", 0.2596, 0.4903, 0.3798], ["Bi", "2i", 0.267, 0.5361, 0.8718], ["Bi", "2i", 0.4866, 0.0135, 0.7562], ["Ta", "1a", 0, 0, 0], ["Ta", "1b", 0, 0, 0.5], ["O", "2i", 0.0894, 0.9333, 0.7672], ["O", "2i", 0.1055, 0.6987, 0.1249], ["O", "2i", 0.1008, 0.6979, 0.5294], ["O", "2i", 0.2748, 0.0418, 0.4347], ["O", "2i", 0.2743, 0.0522, 0.0319], ["O", "2i", 0.4734, 0.3346, 0.1298], ["O", "2i", 0.4743, 0.3807, 0.689]], "relaxed_in": "r²SCAN", "starting_structure": "a guess, made by putting other elements into another crystal's structure, and relaxing or resizing it with learned potentials"}, "ground_state": {"method": "r²SCAN", "program": "our DFT code", "energy_above_hull_meV_per_atom": 0, "magnetic_order": "none"}, "notes_on_the_results": {"notes": ["Aligned by the mean electrostatic potential, HSE06's valence-band top lies 0.49 eV below r²SCAN's, and its conduction-band bottom 0.25 eV above r²SCAN's, whose gap is 2.98 eV with the supercell's settings. These values leave out spin–orbit coupling, which narrows the ground state's gap by 0.37 eV. Unless it is said below, a deep level stays put while those edges move, so its depth changes by that edge's shift.", "The level (0/−1) isn't settled: at a charge of 0, the search for a trapped hole found only one that has at most a quarter of its orbital on any one atom, and whose depth this method can't give. Such a carrier can still be a small polaron that one atom shares with its neighbours. By r²SCAN or r²SCAN+rVV10, with the self-interaction taken out, most that we examined had over two thirds of their orbital on seven atoms.", "At a charge of −1, it has 6 O at 1.96 to 2.02 Å, where Ta had 6 O at 1.99 Å. At a charge of −2, with one unpaired electron and 83% of the atoms' spin on one Ti, it has 6 O at 2.01 to 2.12 Å, where Ta had 6 O at 1.99 Å. At a charge of +1, it has 6 O at 1.90 to 2.19 Å, where Ta had 6 O at 1.99 Å.", "These further numbers aren't settled. At a charge of 0 the search for a trapped hole found one that is bound by 0.46 eV, but only 23% of it lies on its leading atom. The distortion that traps the hole costs 0.78 eV, so that its light would peak at 2.49 eV.", "At a charge of +1, but for the move of the valence-band top to HSE06's, holes are bound hardly more deeply than in the perfect crystal, if at all, and may lie on the host. So that charge isn't counted. Whether a charge more positive than 0 is stable isn't known, since that turns on an energy that this method can't give.", "These numbers aren't settled, and are only for information. The charges that came out stable are +1, −1 and −2. With the Fermi level at the valence-band top, the formation energy came out at 0.37 eV at a charge of +1 and 1.80 eV or less at 0. A bound isn't a run's energy, but that of the next charge with a weakly bound carrier added. Counted from the valence-band top, the runs put the level (+1/−1) at 0.71 eV.", "O₂ is taken as no richer than at 1000 K and 1 bar, and all else is at 0 K. With the Fermi level less than 1.93 eV below the conduction-band bottom its energy is below zero, so it would form until it had pushed the Fermi level back.", "By this method, the last electron at a charge of −2 is bound hardly more deeply, if at all, than one that traps itself in the perfect crystal, which gains 0.40 eV with its self-interaction avoided. So it may belong or pass to the host, and that charge may not be stable. This Ti has no valence electron left to give once the defect's charge is −1, so at +1 the further holes are on the host's atoms. Only the nearest neighbours are listed, so longer bonds may be left out. In such a compound of Bi and Ta, HSE06's gap may be too wide as well as too narrow, and the levels' depths err with it. The edges' error also passes into the formation energies of charged states, and of those with a shallow or localised carrier.", "The remaining notes are on the crystal's structure and ground state.", "Learned potentials relaxed some other structures of this formula and put them higher, and DFT didn't calculate them, so one may still be lower.", "Without spin–orbit coupling, a wide gap in r²SCAN of an oxide of Bi is typically within about 10% of the measured edge of absorption."]}, "run_times": {"this_property": ["Our DFT code, r²SCAN single point (22 atoms, 36 k-points): 19 s on 4 vCPUs (AMD EPYC).", "Our DFT code, HSE06 single point with band energies (22 atoms, 18 k-points, bands at 5 k-points): 1.8 min on 16 vCPUs (AMD EPYC).", "Our DFT code, r²SCAN single point with band energies (22 atoms, 75 k-points, bands at 4 k-points): 15 s on 16 vCPUs (Intel Xeon).", "Our DFT code, r²SCAN DFPT Γ-point phonons, permittivity and Born charges with their ground state (22 atoms, 36 k-points, further k-points of its own for the field's response): 92 s on 16 vCPUs (AMD EPYC).", "Our DFT code, r²SCAN DFPT Γ-point phonons with their ground state (22 atoms, 120 k-points): 3.4 min on 16 vCPUs (AMD EPYC).", "pydefect, finite-size charge corrections, 20 runs: 2 to 5 s each on 4 vCPUs, summing to 60 s.", "Its runs, timed or not, include those on the perfect crystal, and any on an element, but not those behind its hull of competing phases."]}}